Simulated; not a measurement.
{"property": "capture of carriers at a defect's level", "host": "α-Al₂O₃", "formula": "Al2O3", "space_group": "R-3c", "defect": "Ge on a site of Al next to Zr on a site of Al", "symbol": "Ge_Al–Zr_Al", "level": "(+2/+1)", "method": "Every value is calculated by DFT, and not measured, in our plane-wave PAW DFT code. Each is under its method's name: the screened hybrid HSE06; DD-r²SCAN, which is r²SCAN with a share of 1/ε∞ = 0.322 of unscreened exact exchange; the middle-range hybrid HISS; or plain r²SCAN, whose gap is too narrow. The cell has 190 sites, on r²SCAN's lattice, with one mean-value k-point and smooth cutoffs centred on 510 eV (HSE06 and HISS) and 540 eV (DD-r²SCAN and r²SCAN). Each charge's start came from a search of many sites, shapes and spins in r²SCAN and HSE06, on an earlier build. HSE06 relaxed those starts. To find two states that a downhill path joins, one charge's structure is then given the other charge and relaxed. Each method relaxed both states at those spins, and followed each along the line through the minima, with closed shells kept unpolarised. Lower electronic states were searched for at both minima's structures, and not at the other points. The points take a looser SCF tolerance than the default, which moved a test's energy by under 0.2 meV. Where the carrier leaves its orbital on the defect, the difference of the two curves is extended as a straight line. Levels have Kumagai and Oba's correction (Phys. Rev. B 89, 195205), and count from that method's own band edges. The ions beyond the cell are added, as a second vibration that a point charge displaces, to the relaxation energies, Huang–Rhys factors, light, barriers and cross-sections. Cross-sections follow Alkauskas, Yan and Van de Walle (Phys. Rev. B 90, 075202), on each method's anharmonic curves. All take HSE06's electron–phonon coupling with the bands within 26 meV of the edge, uncorrected for the cell's charge, and a point charge's Sommerfeld factor at HSE06's harmonic mean mass. That analysis is by our own code. There is no spin–orbit coupling, dispersion term, vibrational entropy or narrowing of the gap by vibrations.", "lab_check": {"result": "This kind missed most of the marks that were set before it was compared with measurements. Only its levels passed. The figures are HSE06's, mostly for Si, Ge and GaN, and no gate oxide or silicon nitride was checked.", "levels": "Passed in HSE06 and DD-r²SCAN, and missed in the other two. 55 of 57 were found, and missed by 0.13 eV on average (10% of the gap), and by up to 0.67. DD-r²SCAN's missed by 0.13, HISS's by 0.18 and r²SCAN's by 0.28. Differences within a host missed by 0.14 eV, which is 90% of their mean size, though those over 0.2 eV had the right sign in 93% of pairs. The only three in oxides (Ga₂O₃ and ZnO) were all about 0.4 eV too shallow (34 to 71% of their depth). HSE06's gaps of GaN and AlN are 8% too narrow, and the other hybrids' 5 to 16% too wide. Oxides' gaps may be further off.", "relaxation_energies": "Missed. 20 were too large by 0.17 eV on average (53% of the measured mean), as an offset and not a factor, and the other hybrids' were larger still. In GaN about 0.07 eV of that comes from how the measured ones are defined. Changes within a host were good to 28%, and those over 0.1 eV had the right sign in 96% of pairs. Ten phonon energies were 37% too low, largely as they leave out the ions beyond the cell.", "light": "Missed. All 16 energies were too low, by 0.45 eV on average (17%; DD-r²SCAN's missed by 12% and HISS's by 11%) and by up to 1.3 in ZnO, though changes over 0.2 eV within a host all had the right sign. Ten widths in GaN were within 11% on average, but their order was unreliable.", "cross_sections": "Missed badly. 30 of 44 got a value. The 16 that release under three times their relaxation energy were off by a median factor of 10, and by up to 10⁵. The other 14 were off by a median factor of about 6,000, and by up to 10¹⁰ or more, nearly all too low, as were all 7 at attractive centres.", "barriers": "Missed. The cross-sections' own had a value for only 11, which missed by 0.02 eV on average, or as much as their size. Of the 16 classical barriers on the curves, 8 were under 0.1 eV, and the rest were 0.12 to 2.3 eV. So a high barrier or a small cross-section here doesn't show that the real capture is slow."}, "known_error": "A random sample, of 69 levels of 25 defects, was repeated in HSE06 in a cell about twice as large, at one k-point. In gaps over 2 eV the levels moved by 0.3% of the gap on average, the relaxation energies by 1.5% of their mean and the barriers by 5% of theirs. In narrower gaps those were 1.3%, 7% and 27%, the last mostly in a few cases. Cross-sections typically moved under twofold, but at worst by over 10⁵ (in Ge). By the later, fuller set of those repeats, about one in nine distances between the minima, and one in seven Huang–Rhys factors, moved by 10% or more. Searching 26 crossings in all coordinates changed their barriers by about 20% of their mean, and lowered 5 by over 0.1 eV. In a small cell, VASP's HSE06 repeated 172 sums of the two relaxation energies to 0.3% of their mean in the wider gaps, and to 0.5% in the narrower. In one more it ended in another electronic state, and was 55% higher. A barrier that rests on an extended curve is rough. Searching 61 defects again, with three times the random moves, found a lower state at 7 of their 183 stable charges (4%).", "definitions": "Q is the mass-weighted distance along the straight line from the higher charge's minimum (x = 0) to the lower's (x = 1). A charge's relaxation energy is its energy at the other's structure above its own minimum. Its phonon energy is from the cell's curvature along Q about that minimum, and its Huang–Rhys factor counts the phonons in its relaxation. A barrier on the curves is the least classical energy at which the two states meet, with the carrier at its band's edge. Tunnelling or a crossing off the line can make a real activation energy far lower, and a repulsive centre's field adds to it. Marcus's is (released − λ)²/4λ, for the mean relaxation energy λ, where the two are within twofold. A capture is inverted if it releases more than the final charge's relaxation energy. Light's energies are vertical ones, between the level and that band's edge. They're given where they lie in the gap and both charges keep the carrier on the defect, and don't show that it glows. A width is at half height, for a Gaussian. It takes one vibration along the line for all those in the cell, and so is narrower than they would give wherever soft and stiff ones both take part. A cross-section is for direct capture by many phonons alone, into one final structure, and is the coefficient over √(3kT/m), with the density-of-states mass. It leaves out capture through excited or hydrogen-like states, other vibrations, Auger capture and light, so a real one can be far larger. The carrier is taken to be in its band, though many oxides trap holes by themselves. A host's atom between the sites, with an empty site beside it, has sometimes just swung aside by about 1 Å, with its bonds whole. A small v is a vacancy.", "notes_with_values_in_HSE06_unless_they_name_another_method": ["Some of these results are doubtful; see the notes after them."], "band_gap_eV": {"HSE06": 8.11, "DD-r²SCAN": 10.15, "HISS": 9.45, "r²SCAN": 7.15}, "level_above_valence_band_eV": {"HSE06": 5.18, "DD-r²SCAN": 6.24, "HISS": 5.84, "r²SCAN": 4.33}, "distance_between_the_minima_u½Å": {"HSE06": 4.45, "DD-r²SCAN": 4.64, "HISS": 4.51, "r²SCAN": 4.7}, "longest_move_of_an_atom_Å": {"HSE06": 0.35, "DD-r²SCAN": 0.36, "HISS": 0.35, "r²SCAN": 0.38}, "part_of_each_relaxation_energy_from_ions_beyond_the_cell_eV": 0.39, "states": [{"charge": 2, "net_spin_μB": 0, "structure_in_HSE06": "One Ge lies on a 6-fold site of Al, with 6 O at 1.83 to 1.98 Å. One Zr lies on a 6-fold site of Al, with 6 O at 1.95 to 2.19 Å. Those two atoms are 2.91 Å apart.", "relaxation_energy_eV": {"HSE06": 2.58, "DD-r²SCAN": 2.83, "HISS": 2.79, "r²SCAN": 2.54}, "phonon_energy_meV": {"HSE06": 37, "DD-r²SCAN": 38, "HISS": 38, "r²SCAN": 35}, "Huang_Rhys_factor": {"HSE06": 63.0, "DD-r²SCAN": 68.0, "HISS": 67.0, "r²SCAN": 65.0}}, {"charge": 1, "net_spin_μB": 1, "structure_in_HSE06": "One Ge lies on a 6-fold site of Al, with 6 O at 1.82 to 2.34 Å. One Zr lies on a 6-fold site of Al, with 6 O at 2.04 to 2.08 Å. Those two atoms are 2.74 Å apart.", "relaxation_energy_eV": {"HSE06": 1.61, "DD-r²SCAN": 1.62, "HISS": 1.63, "r²SCAN": 1.59}, "phonon_energy_meV": {"HSE06": 30, "DD-r²SCAN": 31, "HISS": 32, "r²SCAN": 29}, "Huang_Rhys_factor": {"HSE06": 44.0, "DD-r²SCAN": 43.0, "HISS": 42.0, "r²SCAN": 45.0}}], "electron_capture": {"reaction": "Ge_Al–Zr_Al(+2) + e⁻ → Ge_Al–Zr_Al(+1)", "centre": "attractive", "energy_released_eV": {"HSE06": 2.93, "DD-r²SCAN": 3.91, "HISS": 3.6, "r²SCAN": 2.82}, "barrier_rests_on_an_extended_curve_in": "HSE06, DD-r²SCAN, HISS and r²SCAN", "barrier_on_the_curves_eV": {"HSE06": 0.03, "r²SCAN": 0.03}, "Marcus's_barrier_eV": {"HSE06": 0.08, "DD-r²SCAN": 0.32, "HISS": 0.22, "r²SCAN": 0.07}, "emitted_light_eV": {"HSE06": 1.32, "DD-r²SCAN": 2.29, "HISS": 1.97, "r²SCAN": 1.22}, "absorbed_light_that_frees_the_carrier_eV": {"HSE06": 5.51, "DD-r²SCAN": 6.74, "HISS": 6.4, "r²SCAN": 5.35}, "doubts_on_the_cross_section": "A value over 1.1e-13 cm² passes what s-wave scattering allows at 300 K, so it only shows that the capture is very fast.", "direct_multiphonon_cross_section_at_300_K_cm²": {"HSE06": 1.4e-12, "DD-r²SCAN": 3.9e-14, "HISS": 1.7e-13, "r²SCAN": 2e-12}, "its_range_among_the_hybrids_in_decades": 1.6, "in_HSE06": {"coupling_eV_per_u½Å": 0.097, "coupling_taken_at": "Ge_Al–Zr_Al(+1)", "Sommerfeld_factor_at_300_K": 20.0, "coefficient_at_300_K_cm³_per_s": 2.6e-05, "cross_section_cm²": {"150 K": 2.4e-12, "450 K": 1e-12}, "its_activation_energy_near_300_K_eV": -0.02}}, "hole_capture": {"reaction": "Ge_Al–Zr_Al(+1) + h⁺ → Ge_Al–Zr_Al(+2)", "centre": "repulsive", "energy_released_eV": {"HSE06": 5.18, "DD-r²SCAN": 6.24, "HISS": 5.84, "r²SCAN": 4.33}, "Marcus's_barrier_eV": {"HSE06": 1.13, "DD-r²SCAN": 1.81, "HISS": 1.49, "r²SCAN": 0.62}, "emitted_light_eV": {"HSE06": 2.6, "DD-r²SCAN": 3.41, "HISS": 3.05, "r²SCAN": 1.8}, "its_width_at_0_K_eV": {"HSE06": 0.72, "DD-r²SCAN": 0.73, "HISS": 0.74, "r²SCAN": 0.69}, "absorbed_light_that_frees_the_carrier_eV": {"HSE06": 6.8, "DD-r²SCAN": 7.86, "HISS": 7.47, "r²SCAN": 5.93}, "direct_multiphonon_cross_section_at_300_K_cm²": {"HSE06": "under 1e-24", "DD-r²SCAN": "under 1e-24", "HISS": "under 1e-24", "r²SCAN": 1.3e-23}, "in_HSE06": {"coupling_eV_per_u½Å": 0.018, "coupling_taken_at": "Ge_Al–Zr_Al(+1)", "Sommerfeld_factor_at_300_K": 0.0013}}, "agreement_between_methods": {"the_level_lies": {"in the gap's upper half": "HSE06, DD-r²SCAN, HISS and r²SCAN"}, "the_lower_barrier_on_the_curves_is": {"the electron's": "HSE06, DD-r²SCAN, HISS and r²SCAN"}, "the_electron's_capture_is": {"inverted": "HSE06, DD-r²SCAN, HISS and r²SCAN"}, "the_hole's_capture_is": {"inverted": "HSE06, DD-r²SCAN, HISS and r²SCAN"}, "range_of_λ_among_the_hybrids_as_percent_of_its_mean": 6}, "atoms_in_HSE06": {"orbital_that_takes_the_carrier": "By Löwdin's projections at x = 0.5 and one k-point, which can make like atoms differ, it has 41% on Ge1 (mostly s), 9% on O8 (mostly p), 9% on O7 (mostly p), 9% on O9 (mostly p), 5% on Zr1 (mostly d) and 5% on O1 (mostly p), and 1% on the half of the atoms that is furthest from the defect.", "bonds_and_near_distances_that_change_most_Å_from_+2_to_+1": ["O8–Ge1 1.980 → 2.339", "O9–Ge1 1.980 → 2.339", "O7–Ge1 1.980 → 2.338", "O8–Zr1 2.186 → 2.077", "O9–Zr1 2.186 → 2.077", "O7–Zr1 2.186 → 2.077"], "columns": "atom | place at x = 0, in Å from the defect's middle | move to x = 1, in Å | moments at x = 0 and 1, in μB | Bader charges likewise", "nearest_atoms": ["Ge1 | 0.00 0.00 1.45 | 0.00 0.00 0.19 | 0.00 0.34 | 2.58 1.96", "Zr1 | 0.00 0.00 -1.45 | 0.00 0.00 0.35 | 0.00 0.08 | 2.70 2.68", "O1 | -0.74 1.47 2.26 | -0.02 0.05 0.05 | 0.00 0.05 | -1.56 -1.56", "O2 | 1.64 -0.10 2.26 | 0.05 -0.01 0.05 | 0.00 0.05 | -1.56 -1.56", "O3 | -0.90 -1.37 2.26 | -0.04 -0.04 0.05 | 0.00 0.05 | -1.56 -1.56", "O4 | -1.01 1.56 -2.08 | 0.01 -0.08 -0.03 | 0.00 0.00 | -1.57 -1.61", "O5 | -0.84 -1.65 -2.08 | 0.06 0.05 -0.03 | 0.00 0.00 | -1.57 -1.61", "O6 | 1.85 0.09 -2.08 | -0.08 0.03 -0.03 | 0.00 0.00 | -1.57 -1.61", "O7 | 0.73 -1.30 0.15 | 0.13 -0.20 -0.09 | 0.00 0.12 | -1.54 -1.56", "O8 | -1.49 0.02 0.15 | -0.23 -0.01 -0.09 | 0.00 0.12 | -1.54 -1.56", "O9 | 0.76 1.28 0.15 | 0.11 0.21 -0.09 | 0.00 0.12 | -1.54 -1.56"]}, "curves_in_HSE06": {"columns": "x | Q in u½Å | the cell's energy in eV above its own minimum, of Ge_Al–Zr_Al(+2) | of Ge_Al–Zr_Al(+1). Brackets mark a point that the curve leaves out, as one charge's electrons are changing their state there or before it, and a dash one that wasn't obtained.", "points": ["-0.76 | -3.38 | 2.643 | –", "-0.59 | -2.61 | 1.436 | –", "-0.41 | -1.81 | 0.631 | (2.124)", "-0.23 | -1.02 | 0.182 | (1.591)", "0.00 | 0.00 | 0.000 | (1.217)", "0.25 | 1.11 | 0.177 | (1.067)", "0.50 | 2.22 | 0.642 | 0.513", "0.75 | 3.33 | 1.326 | 0.132", "1.00 | 4.45 | 2.190 | 0.000", "1.26 | 5.60 | 3.260 | 0.150", "1.52 | 6.74 | 4.482 | 0.610", "1.77 | 7.89 | 5.890 | 1.408", "2.04 | 9.09 | 7.550 | 2.605"]}, "host_crystal": {"primitive_cell_Å": ["-4.7596 0.0000 0.0000", "2.3798 -4.1219 0.0000", "-2.3798 1.3740 4.3321"], "supercell_matrix": [[-2, -3, -1], [0, 2, -1], [3, 0, -1]], "nearest_image_Å": 12.7, "means_over_directions_in_r²SCAN": {"optical_permittivity": 3.1, "static_permittivity": 10.1, "mean_longitudinal_optical_phonon_meV": 108}, "masses_of_one_band_and_valley_in_HSE06": {"electron": {"density_of_states": 0.38, "harmonic_mean": 0.38}, "hole": {"density_of_states": 2.1, "harmonic_mean": 0.9}}}, "notes_on_the_results": {"notes_with_values_in_HSE06_unless_they_name_another_method": ["This Ge_Al–Zr_Al(+2) lies 0.07 eV above the lowest that was found at that charge, and so is metastable. The level between the two charges' lowest states is at 5.26 eV from the valence band's edge.", "Ge_Al–Zr_Al(+1) is never the lowest charge (a negative U), by at least 0.58 eV: +2 and 0 are equal at 4.68 eV from the valence band's edge.", "In the search for starts this pair at +2 lay above its separated parts at every Fermi level, so there it isn't bound, and would last only while they can't move.", "In HSE06, DD-r²SCAN, HISS and r²SCAN the carrier changes its orbital on the defect between the minima. The curves keep to one orbital, so barriers beyond that change are less sure."]}, "run_times": ["HSE06 relaxation and search for lower electronic states in our DFT code, 4 runs (190 atoms): 18 to 37 s each on one H100.", "HSE06 in our DFT code: both charges' relaxations, the points of both curves, and the searches for lower electronic states (190 atoms): 164 s on one H100.", "HSE06 relaxation of the perfect supercell, and band edges in the primitive cell, in our DFT code (190 atoms): 22 s on one H200.", "HSE06 electron–phonon couplings with the band edges in our DFT code (190 atoms): 107 s on one H100.", "DD-r²SCAN in our DFT code: both charges' relaxations, the points of both curves, and the searches for lower electronic states (190 atoms): 248 s on one H100.", "DD-r²SCAN relaxation of the perfect supercell, and band edges in the primitive cell, in our DFT code (190 atoms): 14 s on one H200.", "HISS in our DFT code: both charges' relaxations, the points of both curves, and the searches for lower electronic states (190 atoms): 291 s on one H100.", "HISS relaxation of the perfect supercell, and band edges in the primitive cell, in our DFT code (190 atoms): 28 s on one H200.", "r²SCAN in our DFT code: both charges' relaxations, the points of both curves, and the searches for lower electronic states (190 atoms): 698 s on 32 vCPUs (AMD EPYC 9755).", "r²SCAN relaxation of the perfect supercell, and band edges in the primitive cell, in our DFT code (190 atoms): 12 s on 32 vCPUs (AMD EPYC)."]}